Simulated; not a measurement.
{"formula": "Rb2Na4Be2O5", "space_group": "P4_2/mnm", "property": "relaxed structure and formation energy", "method": {"name": "r²SCAN", "program": "dft", "known_error": "On oxides and halides in our tests, it missed measured formation enthalpies by 0.07 eV per atom and volumes by 1% on average. Its competing phases and elements may have used any of our builds. Put on one zero, their energies agreed within 0.13 meV per atom in nine of ten, but about one magnetic run in fifty ended in another state."}, "notes": ["A learned potential took the relaxation's first steps, and DFT finished it. No distortion of lower symmetry was looked for, except any that an order of spins or orbitals brings, so the crystal may be unstable against one.", "The hull is built from a list of measured and predicted phases of these elements, in the same method. Most of those were relaxed by a learned potential and then loosely by DFT, which in a few left the potential's cell as it was.", "A label such as Na1 counts that element's sites, in the structure's order.", "The formation energy is relative to bcc Rb, bcc Na, hcp Be and O₂ molecules.", "Our list of phases has no other structure of this formula, so none was compared.", "The gap in r²SCAN is typically 20 to 30% too narrow, by our tests."], "structure": {"cell": {"a": 6.09, "c": 9.814}, "sites": [["Rb", "4f", 0.3154, 0.3154, 0], ["Na", "4d", 0, 0.5, 0.25], ["Na", "4e", 0, 0, 0.2276], ["Be", "4g", 0.1832, 0.8168, 0], ["O", "2a", 0, 0, 0], ["O", "8j", 0.2332, 0.2332, 0.359]], "relaxed_in": "r²SCAN", "before_relaxation": {"source": "a guess, made by putting other elements into another crystal's structure, and relaxing or resizing it with learned potentials", "space_group": "P4_2/mnm", "cell": {"a": 6.078, "c": 9.811}, "sites": [["Rb", "4f", 0.3148, 0.3148, 0], ["Na", "4d", 0, 0.5, 0.25], ["Na", "4e", 0, 0, 0.2279], ["Be", "4g", 0.1837, 0.8163, 0], ["O", "2a", 0, 0, 0], ["O", "8j", 0.2332, 0.2332, 0.359]]}}, "values": {"formation_energy_eV_per_atom": -1.894, "energy_above_hull_meV_per_atom": 0, "cohesive_energy_eV_per_atom": 4.02, "band_gap_eV": 3.19, "gap_is_direct": true, "least_direct_gap_eV": 3.19, "density_g_per_cm3": 3.29, "volume_Å3_per_atom": 14.0, "magnetic_order": "none", "dimensions_of_bonding": 3, "is_polar": false, "nearest_neighbours_Å": {"Be–O": 1.56, "Na–O": 2.23, "Rb–O": 2.72}, "neighbours": {"Rb": "5 O (1 at 2.72 and 4 at 2.91 Å) [2 more O at 3.59 Å]", "Na1": "4 O at 2.41 Å [NaO₄ tetrahedron, angles 101 to 127°]", "Na2": "5 O (1 at 2.23, 2 at 2.39 and 2 at 2.45 Å)", "Be": "3 O (2 at 1.56 and 1 at 1.58 Å) [BeO₃ trigonal plane]", "O1": "2 Be at 1.58 Å (180° apart), 2 Na at 2.23 Å and 2 Rb at 2.72 Å", "O2": "1 Be at 1.56 Å, 4 Na (1 at 2.39, 2 at 2.41 and 1 at 2.45 Å) and 2 Rb at 2.91 Å"}, "shortest_distances_of_other_pairs_Å": {"Na–Be": 2.73, "Na–Na": 3.05, "Rb–Na": 3.11, "Rb–Be": 3.14, "Be–Be": 3.16, "Rb–Rb": 3.18}, "lowest_mixture_of_other_formulas": [{"formula": "Na6Be2O5", "space_group": "P4_2/mnm", "share_of_atoms": 0.5, "formation_energy_eV_per_atom": -1.922, "structure_is_by_analogy": true}, {"formula": "Rb2BeO2", "space_group": "P2_1/c", "share_of_atoms": 0.385, "formation_energy_eV_per_atom": -1.959, "structure_is_by_analogy": true}, {"formula": "Na2O", "space_group": "Fm-3m", "share_of_atoms": 0.115, "formation_energy_eV_per_atom": -1.356, "structure_is_from": "the Materials Project"}], "energy_above_that_mixture_meV_per_atom": -23}, "notes_on_the_results": {"notes": ["Through its 4 O, Na1 shares edges with 4 Na, and corners with 4 Na (Na–O–Na 127°) and 4 Be. Through its 5 O, Na2 shares edges with 4 Na and 2 Be, and corners with 5 Na (Na–O–Na 127 to 180°) and 2 Be. Through its 3 O, Be shares edges with 2 Na, and corners with 6 Na and 1 Be (Be–O–Be 180°). That count leaves out Rb.", "The relaxed crystal is itself among the listed phases, one built by analogy with a form of K₂Na₄Be₂O₅.", "No moments survive from a start with parallel spins.", "The band gap is direct, at Γ."]}, "run_times": {"relaxation_and_ground_state": ["The learned potential PET-MAD, first guess at the structure, which DFT may not use (26 atoms): 13 s on 4 vCPUs (Intel Xeon).", "r²SCAN single point, 2 runs (26 atoms): 17 s (100 k-points) and 20 s (36 k-points, spin-polarised) on 4 vCPUs (Intel Xeon).", "r²SCAN relaxation (26 atoms, 36 k-points, 5 steps): 11 s on 16 vCPUs (Intel Xeon).", "r²SCAN single point with band energies (26 atoms, 36 k-points, bands at 42 k-points): 10 s on 16 vCPUs (Intel Xeon).", "r²SCAN single point with band energies (26 atoms, 36 k-points, bands at 3 k-points): 12 s on 4 vCPUs (Intel Xeon).", "Together these used 9.7 vCPU-minutes."]}}